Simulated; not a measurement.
{"formula": "EuNiGe3", "space_group": "I4mm", "property": "magnetic moments under pressure", "method": {"name": "r²SCAN, from cells of slightly less and more volume with the shape and atoms relaxed, at 0 K", "program": "dft", "known_error": "In our tests of r²SCAN on three strongly magnetic metals, the net moment's fall with pressure was within 12% of the measured one in two of them, but three times too small in YFe₂, and in 29 crystals whose d ln m/d ln V was 1 or more, another meta-GGA found no magnetic order in half, and typically differed by a factor of two in the rest."}, "notes": ["The remaining notes are on the crystal's structure and ground state.", "r²SCAN puts Eu's filled 4f levels too high, which narrows the gap of a compound of divalent Eu or closes it, and its volume can be 5% too small.", "r²SCAN can choose the wrong magnetic order in a metal."], "caution": "The crystal's structure or ground state is in some doubt; see the notes after the results.", "values": {"log_moment_slope_with_log_volume": 0.03, "hydrostatic_bulk_modulus_GPa": 90.2}, "measured": ["Measured: bulk modulus 79 GPa (high-pressure XRD)."], "structure": {"cell": {"a": 4.327, "c": 9.813}, "sites": [["Eu", "2a", 0, 0, 0], ["Ni", "2a", 0, 0, 0.3434], ["Ge", "2a", 0, 0, 0.5801], ["Ge", "4b", 0, 0.5, 0.2453]], "relaxed_in": "r²SCAN", "starting_structure": "a calculated one from the Materials Project"}, "ground_state": {"method": "r²SCAN", "program": "dft", "energy_above_hull_meV_per_atom": 0, "magnetic_order": "antiferromagnetic", "kind_of_order_is_decided_in_this_method": false}, "notes_on_the_results": {"notes": ["With 2% less and more volume (steps of 0.02 in ln V), and the shape and atoms relaxed, in the same magnetic order, the pressure changes by +1.89 and −1.72 GPa, which is a bulk modulus of 90.2 GPa. Each 1% of volume changes a by 0.34% and c by 0.32%.", "The integral of the spin density's size, which is 1.41 μB per atom, changes by −0.07% when squeezed and by +0.07% when stretched, so d ln m/d ln V is 0.03.", "The remaining notes are on the crystal's structure and ground state.", "Learned potentials relaxed some other structures of this formula and put them higher, and DFT didn't calculate them, so one may still be lower.", "The magnetic order is undecided, since the lowest states are too close to rank with confidence."]}, "run_times": {"this_property": ["r²SCAN relaxation in a fixed cell, 5 runs (10 atoms, 486 k-points, spin-polarised): from 32 s (3 steps) to 39 s (2 steps) on 16 vCPUs (AMD EPYC), summing to 3.0 min."]}}